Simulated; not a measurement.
{"formula": "BaHgSe2", "space_group": "Pmc2_1", "property": "a U for most anions' p and metals' d shells, and the gap", "method": {"name": "ACBN0, starting from the crystal as relaxed in r²SCAN+rVV10", "program": "Octopus 16.4; Quantum ESPRESSO 7.5", "run_in": "PBEsol+U by ACBN0", "as_run": ["Octopus calculated a U, less its J, for each shell below, from its own orbitals and occupations by ACBN0, self-consistently in PBEsol, without spin or spin–orbit coupling and with no atom moved."], "by_quantity": ["band gap: PBEsol with ACBN0's U's"], "in_general": "ACBN0 gives most anions' p shells and most metals' filled or filling d shells a U, from their Hartree–Fock energy, self-consistently in PBEsol without spin–orbit coupling. Its orbitals aren't orthogonalised, which can change gaps by 1 eV. A magnet starts from its ground state's order, and its orbitals' states aren't searched. On 67 crystals, four magnetic, our tests missed measured gaps by 0.5 eV on average, and by up to 2.4. Octopus calculates the U's and the bands, and Quantum ESPRESSO checks the gap with the same U's. Our own scripts read the gaps from them."}, "notes": ["Octopus calculated a U, less its J, for each shell below, from its own orbitals and occupations by ACBN0, self-consistently in PBEsol, without spin or spin–orbit coupling and with no atom moved.", "The band edges were sought on the k-mesh, and at the ground state's own edges and nearest valleys."], "values": {"band_gap_by_ACBN0_in_eV": 1.39, "mean_U_of_the_most_electronegative_anion's_p_shell_by_ACBN0_in_eV": 3.6}, "structure": {"cell": {"a": 4.374, "b": 14.906, "c": 7.608}, "sites": [["Ba", "2a", 0, 0.1012, 0], ["Ba", "2a", 0, 0.3916, 0.3201], ["Hg", "2b", 0.5, 0.1433, 0.5066], ["Hg", "2b", 0.5, 0.3515, 0.8395], ["Se", "2a", 0, 0.2263, 0.621], ["Se", "2b", 0.5, 0.0164, 0.2755], ["Se", "2b", 0.5, 0.2603, 0.1116], ["Se", "2b", 0.5, 0.4701, 0.6113]], "relaxed_in": "r²SCAN+rVV10", "starting_structure": "a measured one from the Crystallography Open Database"}, "notes_on_the_results": {"notes": ["Hubbard U: Hg1 5d 7.28, Hg2 5d 7.80, Se1 4p 3.58, Se2 4p 3.47, Se3 4p 3.74 and Se4 4p 3.76 eV. No other shell gets one. A state counts towards a U by its share on that shell, so the U is smaller, often by half, where the shell's band mixes with another.", "Band gap: those U's give 1.39 eV (Quantum ESPRESSO, which checks it, gives 1.40 eV). It is indirect, and the least direct one is 1.44 eV. In plain PBEsol, on the same structure, the gap is 0.87 eV."]}, "run_times": {"this_calculation": ["Octopus, PBEsol ACBN0 self-consistent DFT+U ground state with a second run without U (16 atoms, 16 k-points, 26×46×88 real-space grid): 88 min on 32 vCPUs (Intel Xeon)."]}}